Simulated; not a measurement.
{"formula": "ZnScInTe3", "space_group": "P2_1/m", "property": "electric field gradients and quadrupole couplings", "method": {"name": "r²SCAN+rVV10", "program": "dft", "known_error": "In our tests on 74 crystals, 83 quadrupole couplings of various elements lay typically 10% from the measured ones, and within 25% four times in five, though small ones can be far off."}, "notes": ["The gradients are for atoms at rest. Vzz is the tensor's principal value of largest size. A coupling is the size of eQVzz/h, for the isotope's tabulated quadrupole moment Q (Stone, IAEA, INDC(NDS)-0833, 2021). A site's number counts its element's sites in the structure's order.", "Spin–orbit coupling is left out, which can move the gradients at and beside In and Te. In our tests it moved some heavy elements' by next to nothing, and Bi's in Bi₂Se₃ by over half.", "The remaining notes are on the crystal's structure and ground state.", "Without spin–orbit coupling, a narrow gap in r²SCAN+rVV10 of a compound of Sb, Te, Hg or Tl can be too wide as well as too narrow."], "caution": "The crystal's structure or ground state is in some doubt; see the notes after the results.", "values": {"sites": {"Zn": {"Vzz_1e21_V_per_m2": -2.04, "asymmetry": 0.37, "isotope": "67Zn", "quadrupole_coupling_size_MHz": 6.02, "highest_NQR_line_MHz": 1.76}, "Sc": {"Vzz_1e21_V_per_m2": 0.91, "asymmetry": 0.57, "isotope": "45Sc", "quadrupole_coupling_size_MHz": 4.85, "highest_NQR_line_MHz": 1.0}, "In": {"Vzz_1e21_V_per_m2": 4.39, "asymmetry": 0.14, "Vzz_axis": "at 81° to its shortest bond (to Te)", "isotope": "115In", "quadrupole_coupling_size_MHz": 82.0, "highest_NQR_line_MHz": 13.6}, "Te1": {"Vzz_1e21_V_per_m2": 17.1, "asymmetry": 0.03}, "Te2": {"Vzz_1e21_V_per_m2": -7.28, "asymmetry": 0.46}, "Te3": {"Vzz_1e21_V_per_m2": -8.59, "asymmetry": 0.24}}}, "structure": {"cell": {"a": 8.417, "b": 4.192, "c": 10.802, "beta": 109.19}, "sites": [["Zn", "2e", 0.078, 0.25, 0.1101], ["Sc", "2e", 0.6871, 0.25, 0.645], ["In", "2e", 0.2646, 0.25, 0.7858], ["Te", "2e", 0.0665, 0.25, 0.349], ["Te", "2e", 0.5605, 0.25, 0.3622], ["Te", "2e", 0.7551, 0.25, 0.9402]], "relaxed_in": "r²SCAN+rVV10", "starting_structure": "a calculated one from the Open Quantum Materials Database"}, "ground_state": {"method": "r²SCAN+rVV10", "program": "dft", "energy_above_hull_meV_per_atom": 67, "magnetic_order": "none"}, "notes_on_the_results": {"notes": ["By Löwdin's projections, In's p orbital along the axis of Vzz holds 0.32 electrons, and the two across it 0.39 each on average. These counts move charge from anions to cations, so they compare only between sites with like neighbours, and to about 0.03 electron. In our tests an imbalance of under 0.2 electron followed the gradient poorly.", "The remaining notes are on the crystal's structure and ground state.", "Started from a learned potential's guess instead, DFT relaxes the crystal into another form, with space group P2_1/m and 30.07 Å³ per atom, which is 10 meV per atom lower, and which the energy above the hull doesn't count."]}, "run_times": {"this_property": ["r²SCAN+rVV10 single point with electric field gradients (12 atoms, 120 k-points): 21 s on 16 vCPUs (Intel Xeon).", "r²SCAN+rVV10 single point (12 atoms, 120 k-points): 15 s on 16 vCPUs (AMD EPYC).", "Together these used 9.6 vCPU-minutes."]}}